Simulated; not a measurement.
{"formula": "KSbS2", "space_group": "C2/c", "property": "lattice thermal conductivity", "of": {"temperature_K": 300}, "method": {"name": "the phonons' Boltzmann equation with three-phonon, four-phonon and isotope scattering, and wave-like tunnelling between branches, on forces from r²SCAN+rVV10", "program": "The DFT code, phono3py 4.13 and FourPhonon 1.3, with our own scripts for the force constants", "known_error": "In our test of r²SCAN near 300 K on 7 crystals with such strongly damped phonons, it was typically a factor of 1.4 from the measured value, and mostly too low."}, "notes": ["The crystal is taken as perfectly ordered, and any mixing of its elements on one kind of site, as in a solid solution, would usually lower the conductivity, and greatly if their masses differ widely.", "The conductivity is a mean over directions, for the perfect lattice as it is at 0 K, whether or not that survives to this temperature.", "The force constants were fitted to the forces in 178 randomly displaced supercells, with Born charges found by perturbation theory with r²SCAN.", "The strongest bonds set the cubic forces' share, which says little of a loosely held atom.", "The carriers' medians are weighted by the heat that each mode carries, and that of the free path needn't be the product of the other two. These medians follow whichever modes still carry the heat, so more scattering can raise them.", "Branches are counted from the lowest at each wavevector.", "The phonons' mesh has 1,386 wavevectors, and a listed mode's share of the heat is that of all its equivalent wavevectors together. The modes nearest Γ also stand for the longer waves that the mesh misses, so their shares, and those of the lowest frequencies, depend on the mesh.", "Tunnelling between branches is in the conductivity, and is left out of the shares of the heat and of the medians.", "Wavevectors q are in the reciprocal axes of the conventional cell.", "The values leave out spin–orbit coupling.", "The remaining notes are on the crystal's structure and ground state.", "The gap in r²SCAN+rVV10 is typically 20 to 30% too narrow, by our tests."], "caution": "Some of these results are doubtful; see the notes after them.", "values": {"conductivity_W_per_m_K": 1.7, "conductivity_by_axis_W_per_m_K": {"a": 1.9, "b": 1.3, "c": 2.3}, "principal_conductivities_W_per_m_K": [1.3, 1.6, 2.3], "isotopically_pure_conductivity_W_per_m_K": 1.7, "conductivity_in_100_nm_grains_W_per_m_K": 1.4, "conductivity_by_axis_within_one_100_nm_grain_W_per_m_K": {"a": 1.6, "b": 1.0, "c": 1.8}, "frequency_below_which_heat_is_carried_in_100_nm_grains_cm-1": {"50%": 39, "90%": 161}, "percent_of_heat_by_the_lowest_three_branches_in_100_nm_grains": 63, "lattice_thermal_diffusivity_mm2_per_s": 1.3, "isochoric_heat_capacity_MJ_per_m3_K": 1.36, "heat_carriers": {"median_free_path_nm": 15, "median_speed_km_per_s": 1.8, "median_lifetime_ps": 8.4, "percent_of_heat_capacity_that_carries_half_the_heat": 2.1}, "frequency_below_which_heat_is_carried_cm-1": {"50%": 33, "90%": 143}, "percent_of_heat_by_frequency_cm-1": {"0 to 20": 24, "20 to 40": 37, "40 to 60": 11, "60 to 80": 5, "80 to 100": 6, "100 to 120": 4, "120 to 140": 3, "140 to 160": 2, "160 to 180": 2, "180 to 200": 2, "over 200": 4}, "percent_of_heat_by_branch": {"1": 31, "2": 20, "3": 19, "4": 1, "5": 5, "6": 3, "7 to 24": 20}, "modes_that_carry_the_most_heat": [{"branch": 3, "at": "q = (1/9, 0, −1/11)", "equivalent_wavevectors": 2, "frequency_cm-1": 20, "speed_km_per_s": 4.1, "lifetime_ps": 68, "percent_of_heat": 3.2}, {"branch": 3, "at": "q = (1/9, 0, 0)", "equivalent_wavevectors": 2, "frequency_cm-1": 17, "speed_km_per_s": 3.4, "lifetime_ps": 56, "percent_of_heat": 1.9}, {"branch": 3, "at": "q = (0, 1/7, 1/11)", "equivalent_wavevectors": 4, "frequency_cm-1": 24, "speed_km_per_s": 4.0, "lifetime_ps": 17, "percent_of_heat": 1.5}, {"branch": 1, "at": "q = (1/9, 1/7, 0)", "equivalent_wavevectors": 4, "frequency_cm-1": 9, "speed_km_per_s": 1.4, "lifetime_ps": 110, "percent_of_heat": 1.2}, {"branch": 3, "at": "q = (0, 1/7, 0)", "equivalent_wavevectors": 2, "frequency_cm-1": 14, "speed_km_per_s": 2.5, "lifetime_ps": 54, "percent_of_heat": 1.2}, {"branch": 3, "at": "q = (1/9, 1/7, −1/11)", "equivalent_wavevectors": 4, "frequency_cm-1": 24, "speed_km_per_s": 3.2, "lifetime_ps": 20, "percent_of_heat": 1.1}, {"branch": 2, "at": "q = (0, 0, 1/11)", "equivalent_wavevectors": 2, "frequency_cm-1": 11, "speed_km_per_s": 2.1, "lifetime_ps": 79, "percent_of_heat": 1.0}, {"branch": 3, "at": "q = (0, 0, 1/11)", "equivalent_wavevectors": 2, "frequency_cm-1": 23, "speed_km_per_s": 4.2, "lifetime_ps": 17, "percent_of_heat": 0.9}], "heat_capacity_weighted_anharmonic_linewidth_percent_of_frequency": 4.1, "cubic_forces_at_classical_thermal_displacements_percent_of_harmonic": 22, "four_phonon_percent_of_heat_carrying_phonons_scattering": 10, "tunnelling_percent_of_conductivity": 10}, "measured": ["Measured: thermal conductivity 1.58 W/(m K) (300 K)."], "structure": {"cell": {"a": 8.845, "b": 8.908, "c": 6.871, "beta": 122.15}, "sites": [["K", "4e", 0, 0.14, 0.25], ["Sb", "4e", 0, 0.5962, 0.25], ["S", "8f", 0.2037, 0.425, 0.2235]], "relaxed_in": "r²SCAN+rVV10", "starting_structure": "a calculated one from the Materials Project"}, "ground_state": {"method": "r²SCAN+rVV10", "program": "dft", "energy_above_hull_meV_per_atom": 0, "magnetic_order": "none"}, "notes_on_the_results": {"notes": ["The direction of the lowest principal value lies along b.", "The conductivity would be 10% higher without four-phonon scattering, and unchanged in the relaxation-time approximation.", "Our own correction for the longest sound waves, which phono3py's mesh samples poorly, gives 8% of the conductivity.", "The grains' walls are taken to scatter every phonon. The conductivity in grains includes 0.17 W/(m K) of tunnelling, which was calculated again with the walls' scattering added to the modes' widths. The values by axis within one grain include tunnelling.", "Tunnelling isn't calculated again for the mean values without four-phonon scattering and with one isotope of each element, but is held at 0.17 W/(m K).", "By the fitted force constants, the lowest optical mode at Γ is 52 cm⁻¹, with 90% of its kinetic energy on Sb; and the lowest mode of the waves that double the cell, at the zone-boundary point q = (1, 0, 0), is 23 cm⁻¹, with 52% of its kinetic energy on Sb, 32% on S and 15% on K. Under 40 cm⁻¹ the fit can be off by tens of cm⁻¹, and can hide a weak instability. A mode can be low because its atoms are heavy, so these shares needn't show which atom is held most loosely.", "At 300 K its phonons are strongly damped. Heat then also shifts their frequencies, which is left out, and can change the value by a third or more.", "A separate calculation of its harmonic spectrum, by frozen waves, found no imaginary mode at its own wavevectors."]}, "run_times": {"this_property": ["Drawing of randomly displaced supercells: 1 s on 4 vCPUs (AMD EPYC).", "r²SCAN+rVV10 single point, 170 runs: from 6 s (24 atoms, 12 k-points) to 17 s (40 atoms, 16 k-points) on 16 vCPUs (AMD EPYC), summing to 25 min.", "r²SCAN+rVV10 single point, 12 runs (24 atoms, 9 k-points): 13 to 16 s each on 4 vCPUs (AMD EPYC), summing to 2.9 min.", "r²SCAN DFPT permittivity and Born charges with their ground state (8 atoms, 75 k-points, further k-points of its own for the field's response): 20 s on 16 vCPUs (AMD EPYC).", "phono3py and FourPhonon, phonon Boltzmann transport with three-phonon scattering and randomly sampled four-phonon processes, after a fit of force constants to given forces (8 atoms, 1,386 three-phonon q-points): 5.5 min on 16 vCPUs (Intel Xeon).", "Together these used 8.5 vCPU-hours."]}}